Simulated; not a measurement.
{"series": "Reduction of Sn(IV) with n × fluoride, at a net charge of −2, to Sn(II), with a proton for each electron", "what_changes": "the number of ligands, n", "about": "These values are gathered from the members' own records, and the series may have further members that aren't given here. A pair of members is compared in the methods that have both. The methods disagree on it if two put it in opposite orders, each by more than any stated margin, and it's otherwise too close to tell if one is within that margin. Signs are counted likewise. A percentage is null where the mean size is within the margin. Agreement between methods doesn't show that they're right.", "quantities": [{"quantity": "standard potential against the hydrogen electrode, in V, with no outer waters", "methods_and_checks": ["Single points in def2-TZVPD and SMD water, with any CCSD(T) in a local approximation (DLPNO) and near its basis limit, on B3LYP-D4's structures and vibrations of the lowest forms that a learned potential proposed, at 25 °C. Each species' form was chosen by ωB97M-V, allowing for outer waters, and so needn't be its lowest without them, or in another method. Against 76 potentials that were measured, or follow from measured constants, ωB97M-V's values with no outer waters were 0.47 V off on average (83% of their mean size), with a mean error of +0.43. The other methods' average misses were: PBE0-D3(BJ) 0.36, r²SCAN-D4 0.27, LC-ωPBE-D3(BJ) 0.44, CCSD(T) 0.29 (on 12). Between like-charged cases that differ only in the ion or the ligand, the 104 changes were off by 29% of their measured mean size, and 99% of the 83 of 0.2 V or more had the right sign. Within one oxidation state, the 46 changes were off by 18% of their measured mean size, and 100% of the 35 of 0.2 V or more had the right sign. The check of ωB97M-V, whose marks were 0.3 V, 50% and 85%, was missed."], "members": [{"member": "n = 1", "note": "[SnF(OH)₅]²⁻ + 2 H⁺ + 2 e⁻ ⇌ [SnF(OH)₃]²⁻ + 2 H₂O.", "ωB97M-V": -0.13, "PBE0-D3(BJ)": -0.06, "r²SCAN-D4": -0.21, "LC-ωPBE-D3(BJ)": -0.21, "CCSD(T)": -0.19}, {"member": "n = 2", "note": "[SnF₂(OH)₄]²⁻ + 2 H⁺ + 2 e⁻ ⇌ [SnF₂(OH)₂]²⁻ + 2 H₂O.", "ωB97M-V": -0.09, "PBE0-D3(BJ)": -0.02, "r²SCAN-D4": -0.18, "LC-ωPBE-D3(BJ)": -0.17, "CCSD(T)": -0.16}, {"member": "n = 3", "note": "[SnF₃(OH)₃]²⁻ + 2 H⁺ + 2 e⁻ ⇌ [SnF₃(OH)]²⁻ + 2 H₂O.", "ωB97M-V": -0.08, "PBE0-D3(BJ)": -0.01, "r²SCAN-D4": -0.17, "LC-ωPBE-D3(BJ)": -0.15, "CCSD(T)": -0.16}, {"member": "n = 4", "note": "[SnF₄(OH)₂]²⁻ + 2 H⁺ + 2 e⁻ ⇌ [SnF₄]²⁻ + 2 H₂O.", "ωB97M-V": -0.07, "PBE0-D3(BJ)": -0.01, "r²SCAN-D4": -0.18, "LC-ωPBE-D3(BJ)": -0.15, "CCSD(T)": -0.17}], "agreement": {"margin": 0.05, "all methods": {"on_each_member's_sign": {"agree": 1, "disagree": 0, "too_close_to_tell": 3}, "on_each_pair's_order": {"agree": 0, "disagree": 0, "too_close_to_tell": 6}}, "PBE0-D3(BJ) against ωB97M-V": {"on_each_member's_sign": {"agree": 1, "disagree": 0, "too_close_to_tell": 3}, "on_each_pair's_order": {"agree": 0, "disagree": 0, "too_close_to_tell": 6}, "mean_difference": 0.0675, "mean_absolute_difference_as_percent_of_the_mean_size": 73.0, "mean_absolute_difference_in_changes_between_members_as_percent_of_their_mean_size": null}, "r²SCAN-D4 against ωB97M-V": {"on_each_member's_sign": {"agree": 4, "disagree": 0}, "on_each_pair's_order": {"agree": 0, "disagree": 0, "too_close_to_tell": 6}, "mean_difference": -0.0925, "mean_absolute_difference_as_percent_of_the_mean_size": 100.0, "mean_absolute_difference_in_changes_between_members_as_percent_of_their_mean_size": null}, "LC-ωPBE-D3(BJ) against ωB97M-V": {"on_each_member's_sign": {"agree": 4, "disagree": 0}, "on_each_pair's_order": {"agree": 1, "disagree": 0, "too_close_to_tell": 5}, "mean_difference": -0.0775, "mean_absolute_difference_as_percent_of_the_mean_size": 83.8, "mean_absolute_difference_in_changes_between_members_as_percent_of_their_mean_size": null}, "CCSD(T) against ωB97M-V": {"on_each_member's_sign": {"agree": 4, "disagree": 0}, "on_each_pair's_order": {"agree": 0, "disagree": 0, "too_close_to_tell": 6}, "mean_difference": -0.0775, "mean_absolute_difference_as_percent_of_the_mean_size": 83.8, "mean_absolute_difference_in_changes_between_members_as_percent_of_their_mean_size": null}}}, {"quantity": "standard potential against the hydrogen electrode, in V, with 12 outer waters", "methods_and_checks": ["Single points in def2-TZVPD and SMD water, with any CCSD(T) in a local approximation (DLPNO) and near its basis limit, on B3LYP-D4's structures and vibrations of the lowest forms that a learned potential proposed, at 25 °C. Any CCSD(T) has ωB97M-V's outer waters. All methods share their arrangements, which scatter by about 6 kJ/mol a solute, so small differences between members may be chance. Against 76 potentials that were measured, or follow from measured constants, ωB97M-V's values with 12 outer waters were 0.20 V off on average (34% of their mean size), with a mean error of +0.12. The other methods' average misses were: PBE0-D3(BJ) 0.19, r²SCAN-D4 0.31, CCSD(T) 0.08 (on 12). Between like-charged cases that differ only in the ion or the ligand, the 104 changes were off by 35% of their measured mean size, and 96% of the 83 of 0.2 V or more had the right sign. Within one oxidation state, the 46 changes were off by 14% of their measured mean size, and 100% of the 35 of 0.2 V or more had the right sign. The check of ωB97M-V, whose marks were 0.3 V, 50% and 85%, was passed."], "members": [{"member": "n = 2", "note": "[SnF₂(OH)₄]²⁻ + 2 H⁺ + 2 e⁻ ⇌ [SnF₂(OH)₂]²⁻ + 2 H₂O.", "ωB97M-V": -0.04, "PBE0-D3(BJ)": 0.08, "r²SCAN-D4": -0.08, "CCSD(T)": -0.12}, {"member": "n = 3", "note": "[SnF₃(OH)₃]²⁻ + 2 H⁺ + 2 e⁻ ⇌ [SnF₃(OH)]²⁻ + 2 H₂O.", "ωB97M-V": 0.01, "PBE0-D3(BJ)": 0.14, "r²SCAN-D4": -0.02, "CCSD(T)": -0.07}, {"member": "n = 4", "note": "[SnF₄(OH)₂]²⁻ + 2 H⁺ + 2 e⁻ ⇌ [SnF₄]²⁻ + 2 H₂O.", "ωB97M-V": 0.06, "PBE0-D3(BJ)": 0.13, "r²SCAN-D4": -0.01, "CCSD(T)": -0.04}], "agreement": {"margin": 0.05, "all methods": {"on_each_member's_sign": {"agree": 0, "disagree": 2, "too_close_to_tell": 1}, "on_each_pair's_order": {"agree": 0, "disagree": 0, "too_close_to_tell": 3}}, "PBE0-D3(BJ) against ωB97M-V": {"on_each_member's_sign": {"agree": 1, "disagree": 0, "too_close_to_tell": 2}, "on_each_pair's_order": {"agree": 0, "disagree": 0, "too_close_to_tell": 3}, "mean_difference": 0.107, "mean_absolute_difference_as_percent_of_the_mean_size": null, "mean_absolute_difference_in_changes_between_members_as_percent_of_their_mean_size": 60.0}, "r²SCAN-D4 against ωB97M-V": {"on_each_member's_sign": {"agree": 0, "disagree": 0, "too_close_to_tell": 3}, "on_each_pair's_order": {"agree": 1, "disagree": 0, "too_close_to_tell": 2}, "mean_difference": -0.0467, "mean_absolute_difference_as_percent_of_the_mean_size": null, "mean_absolute_difference_in_changes_between_members_as_percent_of_their_mean_size": 40.0}, "CCSD(T) against ωB97M-V": {"on_each_member's_sign": {"agree": 0, "disagree": 0, "too_close_to_tell": 3}, "on_each_pair's_order": {"agree": 1, "disagree": 0, "too_close_to_tell": 2}, "mean_difference": -0.0867, "mean_absolute_difference_as_percent_of_the_mean_size": null, "mean_absolute_difference_in_changes_between_members_as_percent_of_their_mean_size": 20.0}}}]}